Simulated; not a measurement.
{"formula": "Na2GaPuBr6", "space_group": "R3", "property": "electric field gradients and quadrupole couplings", "method": {"name": "r²SCAN+U (U = 1 eV on Pu)", "program": "dft", "known_error": "In our tests on 74 crystals, none a known magnet or with a U, 83 quadrupole couplings lay typically 10% from the measured ones, but small ones can be far off, and in four salts with nearly degenerate d orbitals Fe's Mössbauer splittings were mostly 1.6 to 3 times too large."}, "notes": ["The gradients are for atoms at rest. Vzz is the tensor's principal value of largest size. A coupling is the size of eQVzz/h, for the isotope's tabulated quadrupole moment Q (Stone, IAEA, INDC(NDS)-0833, 2021). A site's number counts its element's sites in the structure's order.", "Spin–orbit coupling is left out, which can move the gradients at and beside Pu. In our tests it moved some heavy elements' by next to nothing, and Bi's in Bi₂Se₃ by over half.", "The remaining notes are on the crystal's structure and ground state.", "r²SCAN+U can choose the wrong magnetic order, or give one to a crystal that really has none."], "caution": "The crystal's structure or ground state is in some doubt; see the notes after the results.", "values": {"sites": {"Na1": {"Vzz_1e21_V_per_m2": 0.073, "asymmetry": 0.44, "isotope": "23Na", "quadrupole_coupling_size_MHz": 0.184, "highest_NQR_line_MHz": 0.095}, "Na2": {"Vzz_1e21_V_per_m2": 0.06, "asymmetry": 0.29, "isotope": "23Na", "quadrupole_coupling_size_MHz": 0.151, "highest_NQR_line_MHz": 0.077}, "Ga": {"Vzz_1e21_V_per_m2": 0.57, "asymmetry": 0.32, "isotope": "69Ga", "quadrupole_coupling_size_MHz": 2.36, "highest_NQR_line_MHz": 1.2}, "Pu": {"Vzz_1e21_V_per_m2": null}, "Br1": {"Vzz_1e21_V_per_m2": 8.95, "asymmetry": 0.53, "isotope": "79Br", "quadrupole_coupling_size_MHz": 66.8, "highest_NQR_line_MHz": 34.9}, "Br2": {"Vzz_1e21_V_per_m2": 9.02, "asymmetry": 0.66, "Vzz_axis": "towards a neighbouring Pu", "isotope": "79Br", "quadrupole_coupling_size_MHz": 67.3, "highest_NQR_line_MHz": 36.0}}}, "structure": {"cell": {"a": 7.47, "c": 20.446}, "sites": [["Na", "3a", 0, 0, 0], ["Na", "3a", 0, 0, 0.4898], ["Ga", "3a", 0, 0, 0.1943], ["Pu", "3a", 0, 0, 0.6831], ["Br", "9b", 0.0214, 0.7115, 0.5925], ["Br", "9b", 0.0181, 0.3395, 0.7558]], "relaxed_in": "r²SCAN+U (U = 1 eV on Pu)", "starting_structure": "a calculated one from the Alexandria database"}, "ground_state": {"method": "r²SCAN+U", "program": "dft", "energy_above_hull_meV_per_atom": 51, "magnetic_order": "ferromagnetic", "kind_of_order_is_decided_in_this_method": false}, "notes_on_the_results": {"notes": ["In 10²¹ V/m², Vzz comes out as +5.28 (asymmetry 0.50) at Pu. That isn't given as a value, since the f shell may be partly filled, and this calculation can't be relied on for which of its orbitals are filled.", "By Löwdin's projections, Br1's p orbital along the axis of Vzz holds 1.73 electrons, and the two across it 1.86 each on average; Br2's p orbital along the axis of Vzz holds 1.75 electrons, and the two across it 1.86 each on average. These counts move charge from anions to cations, so they compare only between sites with like neighbours, and to about 0.03 electron. In our tests an imbalance of under 0.2 electron followed the gradient poorly.", "The gradients are those of the magnetic state, whose order, uneven filling of the orbitals or slight distortion can give a site a gradient or an asymmetry that the structure's symmetry forbids. Where it makes a site's atoms differ, the largest is given. Vzz runs from +7.01 to +8.95 at Br1 and from +7.06 to +9.02 at Br2. An NQR line leaves out the hyperfine field of that order, which would split it.", "The remaining notes are on the crystal's structure and ground state.", "The ground state's moments on plutonium are the spins alone, without the orbital moments that spin–orbit coupling brings. The real moments on plutonium, and their order, may be quite different, or they may vanish.", "The magnetic order is undecided, since the lowest states are too close to rank with confidence. The spins lie 7.5 Å or more apart and hardly couple, so they would be paramagnetic at all but the lowest temperatures.", "The gap depends on the order: in r²SCAN+U and on the same k-points, another state, with opposed spins and no net moment, has a gap that is 0.10 eV wider.", "An order of the f orbitals shifts atoms by up to 0.03 Å, which is averaged out in the structure that is given.", "The electrons with a U may settle in several states, and this is the lowest that a search found in this cell."]}, "run_times": {"this_property": ["r²SCAN+U single point with electric field gradients (10 atoms, 144 k-points, spin-polarised): 36 s on 16 vCPUs (AMD EPYC).", "r²SCAN+U single point (10 atoms, 144 k-points, spin-polarised): 93 s on 16 vCPUs (Intel Xeon).", "Together these used 34 vCPU-minutes."]}}